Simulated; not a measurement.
{"series": "Impurities in place of the oxide's cation at interface 1, in a stack of monoclinic HfO₂(010) between W(110) electrodes, by the element", "what_changes": "the element", "about": "These values are gathered from the members' own records, and the series may have further members that aren't given here. A pair of members is compared in the methods that have both. The methods disagree on it if two put it in opposite orders, each by more than any stated margin, and it's otherwise too close to tell if one is within that margin. Signs are counted likewise. A percentage is null where the mean size is within the margin. Agreement between methods doesn't show that they're right.", "quantities": [{"quantity": "the formation energy at the electrode's Fermi level, with atoms from their elements, in eV", "methods_and_checks": ["Plane-wave PAW DFT, with waves that fade out about a cutoff of 510 eV and end at 561, a shifted 2×2×1 k-mesh and 0.2 eV of Gaussian smearing, extrapolated to none. The meta-GGA r²SCAN relaxed all the atoms, and so did the screened hybrid HSE06 for a defect that was put over 3.5 Å into the oxide. The other values, with the meta-GGA LAK's and the GGA PBEsol's, are single points on r²SCAN's structures. Each functional's last run had a search for lower electronic states, and a free spin unless a note says otherwise. A hybrid gives the oxide the widest gap of these, and is the least suited to the metal. Against 10 measured barriers for electrons, in stacks with stoichiometric interfaces, HSE06 was 1.34 eV off on average (42% of their size), mostly too low. That failed our check, as it did no better between like cases than predicting no change. Against 8 measured barriers for electrons, in stacks with oxidised interfaces, HSE06 was 0.80 eV off on average (25% of their size), mostly too low. That failed our check, as it did no better between like cases than predicting no change. A defect's shift of the barrier had the measured sign in 9 of 9 cases in HSE06, as a median over sites, though 7 of those medians were under 0.1 eV. No formation energy or size of a shift was checked. The cell is neutral, so any charge on the defect comes from the electrodes, whose Fermi level sets it. Every value is for this cell's 9.4 × 10¹³ defects per cm², with no correction to a lone defect. Inside the oxide that density favours smaller charges, lowers a positive defect's levels and raises a negative one's. No value has vibrations or temperature. The site lies 2.7 Å from the electrode's outer plane at interface 1, where Hf85 had five O."], "members": [{"member": "Al", "HSE06": 0.69, "LAK": 0.5, "r²SCAN": 0.82, "PBEsol": 0.88}, {"member": "La", "HSE06": -0.04, "LAK": 0.25, "r²SCAN": -0.04, "PBEsol": -0.28}, {"member": "Si", "note": "In r²SCAN O81 has left its site, 1.7 Å from the electrode's outer plane at interface 1, for a place 2.6 Å away and 1.7 Å from the electrode's outer plane at interface 1. So the values are of the defect together with that rearrangement. In LAK the spins of far atoms differ from the clean stack's, which adds noise to that energy.", "HSE06": 2.56, "LAK": 2.58, "r²SCAN": 2.78, "PBEsol": 2.43}], "agreement": {"margin": 0.05, "all methods": {"on_each_member's_sign": {"agree": 2, "disagree": 1}, "on_each_pair's_order": {"agree": 3, "disagree": 0}}, "LAK against HSE06": {"on_each_member's_sign": {"agree": 2, "disagree": 0, "too_close_to_tell": 1}, "on_each_pair's_order": {"agree": 3, "disagree": 0}, "mean_difference": 0.04, "mean_absolute_difference_as_percent_of_the_mean_size": 15.2, "mean_absolute_difference_in_changes_between_members_as_percent_of_their_mean_size": 18.5}, "r²SCAN against HSE06": {"on_each_member's_sign": {"agree": 2, "disagree": 0, "too_close_to_tell": 1}, "on_each_pair's_order": {"agree": 3, "disagree": 0}, "mean_difference": 0.117, "mean_absolute_difference_as_percent_of_the_mean_size": 10.6, "mean_absolute_difference_in_changes_between_members_as_percent_of_their_mean_size": 8.5}, "PBEsol against HSE06": {"on_each_member's_sign": {"agree": 2, "disagree": 0, "too_close_to_tell": 1}, "on_each_pair's_order": {"agree": 3, "disagree": 0}, "mean_difference": -0.06, "mean_absolute_difference_as_percent_of_the_mean_size": 17.0, "mean_absolute_difference_in_changes_between_members_as_percent_of_their_mean_size": 16.5}}}, {"quantity": "the shift of the electron barrier at the nearer interface, in eV", "methods_and_checks": ["Plane-wave PAW DFT, with waves that fade out about a cutoff of 510 eV and end at 561, a shifted 2×2×1 k-mesh and 0.2 eV of Gaussian smearing, extrapolated to none. The meta-GGA r²SCAN relaxed all the atoms, and so did the screened hybrid HSE06 for a defect that was put over 3.5 Å into the oxide. The other values, with the meta-GGA LAK's and the GGA PBEsol's, are single points on r²SCAN's structures. Each functional's last run had a search for lower electronic states, and a free spin unless a note says otherwise. A hybrid gives the oxide the widest gap of these, and is the least suited to the metal. Against 10 measured barriers for electrons, in stacks with stoichiometric interfaces, HSE06 was 1.34 eV off on average (42% of their size), mostly too low. That failed our check, as it did no better between like cases than predicting no change. Against 8 measured barriers for electrons, in stacks with oxidised interfaces, HSE06 was 0.80 eV off on average (25% of their size), mostly too low. That failed our check, as it did no better between like cases than predicting no change. A defect's shift of the barrier had the measured sign in 9 of 9 cases in HSE06, as a median over sites, though 7 of those medians were under 0.1 eV. No formation energy or size of a shift was checked. The cell is neutral, so any charge on the defect comes from the electrodes, whose Fermi level sets it. Every value is for this cell's 9.4 × 10¹³ defects per cm², with no correction to a lone defect. Inside the oxide that density favours smaller charges, lowers a positive defect's levels and raises a negative one's. No value has vibrations or temperature. The site lies 2.7 Å from the electrode's outer plane at interface 1, where Hf85 had five O."], "members": [{"member": "Al", "HSE06": 0.06, "LAK": 0.05, "r²SCAN": 0.06, "PBEsol": 0.05}, {"member": "La", "HSE06": 0.07, "LAK": 0.06, "r²SCAN": 0.07, "PBEsol": 0.07}, {"member": "Si", "note": "In r²SCAN O81 has left its site, 1.7 Å from the electrode's outer plane at interface 1, for a place 2.6 Å away and 1.7 Å from the electrode's outer plane at interface 1. So the values are of the defect together with that rearrangement. In LAK the spins of far atoms differ from the clean stack's, which adds noise to that energy.", "HSE06": -0.03, "LAK": 0.0, "r²SCAN": -0.03, "PBEsol": -0.03}], "agreement": {"margin": 0.02, "all methods": {"on_each_member's_sign": {"agree": 2, "disagree": 0, "too_close_to_tell": 1}, "on_each_pair's_order": {"agree": 2, "disagree": 0, "too_close_to_tell": 1}}, "LAK against HSE06": {"on_each_member's_sign": {"agree": 2, "disagree": 0, "too_close_to_tell": 1}, "on_each_pair's_order": {"agree": 2, "disagree": 0, "too_close_to_tell": 1}, "mean_difference": 0.00333, "mean_absolute_difference_as_percent_of_the_mean_size": 31.2, "mean_absolute_difference_in_changes_between_members_as_percent_of_their_mean_size": 40.0}, "r²SCAN against HSE06": {"on_each_member's_sign": {"agree": 3, "disagree": 0}, "on_each_pair's_order": {"agree": 2, "disagree": 0, "too_close_to_tell": 1}, "mean_difference": 0.0, "mean_absolute_difference_as_percent_of_the_mean_size": 0.0, "mean_absolute_difference_in_changes_between_members_as_percent_of_their_mean_size": 0.0}, "PBEsol against HSE06": {"on_each_member's_sign": {"agree": 3, "disagree": 0}, "on_each_pair's_order": {"agree": 2, "disagree": 0, "too_close_to_tell": 1}, "mean_difference": -0.00333, "mean_absolute_difference_as_percent_of_the_mean_size": 6.2, "mean_absolute_difference_in_changes_between_members_as_percent_of_their_mean_size": 10.0}}}]}